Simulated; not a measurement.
{"formula": "MgFe6Sn6", "space_group": "P6/mmm", "property": "Mössbauer parameters", "of": {"nucleus": "119Sn"}, "method": {"name": "r²SCAN", "program": "dft", "known_error": "In our tests its isomer shifts missed 27 measured ones by 0.12 mm/s on average, and its splittings were typically a quarter off, and too large for tin(II)."}, "notes": ["The parameters are for atoms at rest. Velocities are for the γ ray of 23.87 keV. The splitting has the sign of eQVzz, for the excited level's tabulated quadrupole moment Q of −132 mb (Stone, IAEA, INDC(NDS)-0833, 2021). A site's number counts its element's sites in the structure's order.", "The hyperfine field rests on the calculated magnetic order, leaves out its orbital and dipolar parts, and isn't given as a value. At Sb in Pd₂MnSb it was 15% too large (Phys. Rev. C 13, OSTI 7362589).", "The isomer shift is against CaSnO₃ or SnO₂, from the density at the nucleus by a straight line that is fitted to the measured shifts of 27 sites. How well it ranks similar crystals hasn't been tested.", "Spin–orbit coupling is left out, which can move the gradients at and beside Sn. In our tests it moved some heavy elements' by next to nothing, and Bi's in Bi₂Se₃ by over half.", "The gradients are those of the magnetic state, whose order, uneven filling of the orbitals or slight distortion can give a site a gradient or an asymmetry that the structure's symmetry forbids.", "The remaining notes are on the crystal's structure and ground state.", "r²SCAN puts the magnetic metals Cr, Fe and Co too low in energy beside many of their compounds, so one that has been made can seem unstable, most of all where that element is among its competing phases. r²SCAN puts grey tin, the reference for Sn, about 0.1 eV per atom too far below white tin, the metal (against the real difference in Mehl et al., arXiv:2010.07168). So a metal's formation energy can be about 0.1 eV too high for each Sn atom, as our fit to measured intermetallics also finds, with a wide scatter. That changes its energy above the hull only where elemental Sn is a competing phase.", "r²SCAN can give a metal moments that are too large, or that the real one lacks, and can choose the wrong order."], "values": {"sites": {"Sn1": {"isomer_shift_mm_per_s": 1.69, "quadrupole_splitting_mm_per_s": 1.7, "Vzz_1e21_V_per_m2": -20.5, "asymmetry": 0, "Vzz_axis": "along c", "contact_hyperfine_field_T": null}, "Sn2": {"isomer_shift_mm_per_s": 1.87, "quadrupole_splitting_mm_per_s": 1.66, "Vzz_1e21_V_per_m2": -20.0, "asymmetry": 0, "Vzz_axis": "along c", "contact_hyperfine_field_T": null}, "Sn3": {"isomer_shift_mm_per_s": 1.82, "quadrupole_splitting_mm_per_s": -0.25, "Vzz_1e21_V_per_m2": 2.96, "asymmetry": 0, "Vzz_axis": "along c (along its bonds to Mg and Sn)", "contact_hyperfine_field_T": null}}, "mean_isomer_shift_mm_per_s": 1.79}, "structure": {"cell": {"a": 5.376, "c": 8.922}, "sites": [["Mg", "1a", 0, 0, 0], ["Fe", "6i", 0.5, 0, 0.2469], ["Sn", "2c", "1/3", "2/3", 0], ["Sn", "2d", "1/3", "2/3", 0.5], ["Sn", "2e", 0, 0, 0.3307]], "relaxed_in": "r²SCAN", "starting_structure": "a guess, made by putting other elements into another crystal's structure, and relaxing or resizing it with learned potentials"}, "ground_state": {"method": "r²SCAN", "program": "dft", "energy_above_hull_meV_per_atom": 97, "magnetic_order": "antiferromagnetic"}, "notes_on_the_results": {"notes": ["At Sn1 the calculation gives a contact hyperfine field of zero.", "At Sn2 the calculation gives a contact hyperfine field of zero.", "At Sn3 the calculation gives a contact hyperfine field of size 46.1 T.", "By Löwdin's projections, Sn1's valence shell holds 1.49 s and 3.31 p electrons, of which the p orbital along the axis of Vzz holds 1.24 electrons, and the two across it 1.03 each on average; Sn2's valence shell holds 1.49 s and 2.85 p electrons, of which the p orbital along the axis of Vzz holds 1.16 electrons, and the two across it 0.85 each on average; Sn3's valence shell holds 1.53 s and 3.16 p electrons, of which the p orbital along the axis of Vzz holds 1.04 electrons, and the two across it 1.06 each on average. These counts move charge from anions to cations, so they compare only between sites with like neighbours, and to about 0.03 electron. In our tests such counts followed large changes of a gradient, but not always those of about 10%. In a few test crystals an s electron was worth about +3.6 mm/s of shift, and a p electron −0.4."]}, "run_times": {"this_property": ["r²SCAN single point with electric field gradients, 2 runs (13 atoms, spin-polarised): 42 s (486 k-points) and 63 s (1,008 k-points) on 16 vCPUs (AMD EPYC).", "r²SCAN single point (13 atoms, 486 k-points, spin-polarised): 54 s on 16 vCPUs (AMD EPYC).", "Together these used 42 vCPU-minutes."]}}